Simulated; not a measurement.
{"formula": "MnTh2Se5", "space_group": "C2/c", "property": "magnetic ground state among collinear orders", "method": {"name": "r²SCAN+rVV10", "program": "dft", "known_error": "On insulators without a U in our tests, it told rightly whether a magnet has a net moment or is an antiferromagnet in 124 of 135, missed measured ordered moments by 0.4 μB on average, and gave an order to 9 of 22 that really have none. Its competing phases and elements may have used any of our builds. Put on one zero, their energies agreed within 0.13 meV per atom in nine of ten, but about one magnetic run in fifty ended in another state."}, "notes": ["The moments are spins alone, and a site's is that within a sphere whose radius is about 0.4 of its atom's shortest bond.", "The values with spin–orbit coupling rest on a further run, with no atom moved and the spins started along c. All the others leave it out.", "Without a U, the gap in r²SCAN+rVV10 of a compound with moments on an open d shell can be several times too narrow."], "caution": "Some of these results are doubtful; see the notes after them.", "values": {"magnetic_order": "antiferromagnetic", "kind_of_order_is_decided_in_this_method": true, "net_moment_μB_per_formula_unit": 0.0, "site_moments_μB": {"Mn": [4.3, -4.3]}, "with_spin_orbit": {"sizes_of_spin_moments_μB": {"Mn": 4.3}}, "without_it_on_the_same_k_points": {"sizes_of_spin_moments_μB": {"Mn": 4.3}}, "list_of_orders": [{"order": "the ground state's order (spins opposed in all of the Mn–Mn pairs at 5.06 Å, none at 6.74 Å and all at 8.35 Å)", "energy_meV_per_magnetic_atom": -53}, {"order": "spins opposed in all of the Mn–Mn pairs at 5.06 Å, none at 6.74 Å and none at 8.35 Å", "energy_meV_per_magnetic_atom": -52}, {"order": "spins opposed in half of the Mn–Mn pairs at 5.06 Å, all at 6.74 Å and all at 8.35 Å", "energy_meV_per_magnetic_atom": -34}, {"order": "spins opposed in half of the Mn–Mn pairs at 5.06 Å, none at 6.74 Å and half at 8.35 Å", "energy_meV_per_magnetic_atom": -34}, {"order": "parallel spins", "energy_meV_per_magnetic_atom": 0}]}, "structure": {"cell": {"a": 15.727, "b": 6.733, "c": 7.546, "beta": 96.25}, "sites": [["Mn", "4c", 0.25, 0.25, 0], ["Th", "8f", 0.1041, 0.2224, 0.578], ["Se", "4e", 0, 0.0783, 0.25], ["Se", "8f", 0.0881, 0.3774, 0.9296], ["Se", "8f", 0.22, 0.0806, 0.3131]], "relaxed_in": "r²SCAN+rVV10", "starting_structure": "a calculated one from the Alexandria database"}, "ground_state": {"method": "r²SCAN+rVV10", "program": "dft", "energy_above_hull_meV_per_atom": 0}, "notes_on_the_results": {"notes": ["By their coarse meshes of k-points, the list's energies can be several meV off.", "Spins are opposed in all of the Mn–Mn pairs at 5.06 Å and in none at 6.73 Å. The spins form alternating (001) layers, 3.8 Å apart. The pairs that Se bridges at over 140° are Mn–Se–Mn at 5.06 Å (141°), all opposed.", "This is the lowest state found from eight collinear starts. The list's distances and energies, per Mn, are from rougher runs with fewer k-points, on the structure relaxed from parallel spins. With the two compared states relaxed and with the full k-points, this state lies 54 meV per Mn below parallel spins. The list leaves out further states, from −31 up."]}}